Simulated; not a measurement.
{"formula": "NaCa2MnCl8", "space_group": "P2/m", "property": "magnetic ground state among collinear orders", "method": {"name": "r²SCAN+U+rVV10 (U = 1.7 eV on Mn)", "program": "dft", "known_error": "On oxides and halides with a U in our tests, it told rightly whether a magnet has a net moment or is an antiferromagnet in 158 of 184, missed measured ordered moments by 0.3 μB on average, and gave an order to 10 of 11 that really have none. Its competing phases and elements may have used any of our builds. Put on one zero, their energies agreed within 0.13 meV per atom in nine of ten, but about one magnetic run in fifty ended in another state."}, "notes": ["The moments are spins alone, and a site's is that within a sphere whose radius is about 0.4 of its atom's shortest bond.", "A label such as Cl2 counts that element's sites, in the structure's order.", "In our tests on five chlorides and bromides, the gap in r²SCAN with a U was up to 1.5 eV too narrow."], "caution": "Some of these results are doubtful; see the notes after them.", "structure": {"cell": {"a": 5.941, "b": 7.94, "c": 6.427, "beta": 91.32}, "sites": [["Na", "1a", 0, 0, 0], ["Ca", "2l", 0.5, 0.2549, 0.5], ["Mn", "1b", 0, 0.5, 0], ["Cl", "2m", 0.2726, 0, 0.6697], ["Cl", "2n", 0.2441, 0.5, 0.6651], ["Cl", "4o", 0.2277, 0.2891, 0.1403]], "relaxed_in": "r²SCAN+U+rVV10 (U = 1.7 eV on Mn)", "starting_structure": "a calculated one from the Alexandria database"}, "values": {"magnetic_order": "antiferromagnetic", "kind_of_order_is_decided_in_this_method": true, "net_moment_μB_per_formula_unit": 0.0, "site_moments_μB": {"Mn": [3.8, -3.8], "Cl2": [0.04, -0.04], "Cl3": [0.04, -0.04]}, "list_of_orders": [{"order": "the ground state's order (spins opposed in none of the Mn–Mn pairs at 5.94 Å, all at 6.43 Å and none at 7.94 Å)", "energy_meV_per_magnetic_atom": -1.0}, {"order": "spins opposed in none of the Mn–Mn pairs at 5.94 Å, all at 6.43 Å and all at 7.94 Å", "energy_meV_per_magnetic_atom": -0.9}, {"order": "spins opposed in all of the Mn–Mn pairs at 5.94 Å, none at 6.43 Å and none at 7.94 Å", "energy_meV_per_magnetic_atom": -0.7}, {"order": "spins opposed in all of the Mn–Mn pairs at 5.94 Å, none at 6.43 Å and all at 7.94 Å", "energy_meV_per_magnetic_atom": -0.7}, {"order": "parallel spins", "energy_meV_per_magnetic_atom": 0}]}, "ground_state": {"method": "r²SCAN+U+rVV10", "program": "dft", "energy_above_hull_meV_per_atom": 40}, "notes_on_the_results": {"notes": ["By their coarse meshes of k-points, the list's energies can be several meV off.", "Spins are parallel out to 5.94 Å, and opposed in all of the Mn–Mn pairs at 6.43 Å and in none at 7.94 Å. The spins form alternating (001) layers, 6.4 Å apart.", "This is the lowest state found from eight collinear starts. The list's distances and energies, per Mn, are from rougher runs with fewer k-points, on the structure relaxed from parallel spins. With the full k-points, and relaxed only where that promised a gain, this state lies 1.0 meV per Mn below parallel spins. Relaxing this order promised next to no gain, so its structure is the one to which the parallel start relaxed. The list leaves out further states, from −0.4 up.", "The electrons with a U may settle in several states, and this is the lowest that a search found in this cell."]}}